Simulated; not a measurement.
{"material": "YPt₃ on GaN(0001)", "family": "contacts to nitride semiconductors", "design": {"semiconductor": "GaN", "face": "(0001)", "contact": "YPt3"}, "name": "YPt₃ on GaN(0001)", "semiconductor": "GaN", "semiconductor_face": "(0001)", "contact": "YPt3", "contact_structure": "relaxed from COD 1537937", "contact_space_group": "Pm-3m", "spin": "none, so any magnetic order is left out", "terminating_element": null, "segregated_element": null, "method": "Periodic cells of alternating semiconductor and contact, each with two interfaces and its own orientation of the contact, which takes the strain. The learned potential PET-MAD chose each cell's endings and arrangement. Our DFT code then relaxed all but the semiconductor's middle in r²SCAN (PAW, 480 eV). A barrier joins r²SCAN's Fermi level to the bulk's HSE06 band edges through the electrostatic potential in that middle, with spin–orbit coupling in the valence edge. It is the named face's, and the interface energy is the mean of that face's and the opposite one's. The interface energy is against the bulk semiconductor and the strained contact, whose strain energy is the learned potential's, at the chemical potentials given, which are in the middle of any range that is left free, and against the pure element for any added atoms. That with no reservoir has each cell at the potentials that favour it least, of those that the two crystals allow. A relaxation has settled once its forces are under 0.12 eV/Å and the next step promises under 0.03 eV, or once they are under 0.35 eV/Å and two steps have gained under 0.03 eV.", "check_against_measurements": {"summary": "This method failed its comparison with measurements on such contacts. Against published electron barriers of 13 contacts on GaN and AlN, it was 1.16 eV off (root mean square), though studies of n-type and p-type layers differ by more than that among themselves. Within one study, the difference between two contacts was 1.00 eV off, which is worse than the 0.42 eV of predicting none. AlGaN₂, BN, most compounds and interface energies are unchecked. That comparison came before the search was made to favour stoichiometric faces, and a rerun of most of its cases was still worse than predicting none. The calculated gaps of GaN and AlN are 3.15 and 5.61 eV, against a measured 3.43 (Liu et al., MRS Proceedings) and 6.02 (Physical Review B 82, 075208, 2010). So these values are this method's, and aren't known to be a real contact's.", "properties": {}}, "notes": ["on this polar face the barrier is rough, as the potential's slope in the semiconductor's middle is followed in a straight line to the face", "every interface is clean and at 0 K; the search lets the outer 3 to 4 Å of each crystal mix, which for a reactive metal can take up most or all of the contact, as that may be only 11 Å thick", "the search is short and can miss the lowest arrangement, and the barriers have no image lowering or band bending", "the k-mesh is shifted to leave out the zone's centre, so states at a band's very edge aren't sampled; a negative barrier means that the Fermi level lies in the band, and its size is rough", "VASP supplied the band edges' small steps from the k-mesh to the true extrema, and the spin–orbit shift", "in choosing the cells, any more or less N than a stoichiometric face has was priced at whichever end of the semiconductor's range of chemical potentials favours it least", "the search could add or remove outer atoms, so the element that meets the contact needn't be the one that usually ends this face"], "electron_barrier_eV": 1.32, "hole_barrier_eV": 1.84, "hse06_band_gap_eV": 3.15, "interface_energy_J_per_m2": 1.13, "interface_energy_with_no_reservoir_J_per_m2": 2.18, "values_are": "means over the cells", "cells_without_a_result": 0, "barrier_standard_error_eV": 0.4, "barrier_standard_error_is": "from these cells' scatter", "chemical_potentials_against_the_elements_eV": {"Ga": -0.65, "N": -0.65, "Y": -2.14, "Pt": -0.71}, "cells": [{"contact_face": "(111)", "contact_strains_percent": [-4.7, -4.7], "area_angstrom2": 26.4, "formula": "Ga27N27Pt15Y7", "electron_barrier_eV": 1.72, "hole_barrier_eV": 1.43, "interface_energy_J_per_m2": 0.7, "rough_electron_barrier_at_the_opposite_face_eV": -0.44, "k_mesh": [6, 6, 1], "largest_force_eV_per_angstrom": 0.038, "relaxation_settled": true, "thickest_mixed_layer_angstrom": 0.0, "contact_atoms": 22, "contact_atoms_over_3.6_angstrom_from_the_semiconductors": 16, "structure_from_the_learned_potential": {"lattice_angstrom": [[0.0, 5.523, 0.0], [-4.783, -2.761, 0.0], [1.574, -0.93, 37.935]], "species": ["Y", "Pt", "Pt", "Pt", "Y", "Y", "N", "N", "N", "Ga", "Ga", "Ga", "N", "N", "N", "Ga", "Ga", "Ga", "N", "N", "N", "Ga", "Ga", "Ga", "N", "N", "N", "Ga", "Ga", "Ga", "N", "N", "N", "Ga", "Ga", "Ga", "N", "N", "N", "Ga", "Ga", "Ga", "N", "N", "N", "Ga", "Ga", "Ga", "N", "N", "N", "Ga", "Ga", "Ga", "N", "N", "N", "Ga", "Ga", "Ga", "Y", "Pt", "Pt", "Pt", "Pt", "Pt", "Pt", "Y", "Pt", "Pt", "Y", "Pt", "Pt", "Pt", "Y", "Pt"], "cartesian_positions_angstrom": [[-3.179, 3.682, -14.828], [-0.77, 2.327, -14.802], [-0.774, 5.037, -14.803], [-3.208, 0.924, -14.801], [-1.587, 0.921, -12.464], [-4.775, 0.921, -12.444], [-1.542, 2.737, -10.804], [-0.04, 5.494, -10.801], [-3.187, 0.054, -10.801], [-1.643, -0.949, -10.024], [-4.725, -0.952, -10.023], [-3.18, 1.904, -10.024], [-1.6, -0.924, -8.118], [-4.77, -0.925, -8.118], [-3.184, 1.853, -8.118], [-3.185, 0.007, -7.441], [-0.001, -0.001, -7.441], [-1.586, 2.761, -7.441], [-3.187, 0.002, -5.52], [0.0, -0.0, -5.52], [-1.591, 2.761, -5.52], [0.003, 1.841, -4.853], [-1.593, -0.92, -4.853], [-3.186, 1.843, -4.853], [0.0, 1.841, -2.917], [-1.594, -0.92, -2.917], [-3.188, 1.841, -2.917], [-3.188, 0.0, -2.277], [0.0, 0.0, -2.277], [-1.594, 2.761, -2.277], [-3.188, 0.0, -0.32], [0.0, 0.0, -0.32], [-1.594, 2.761, -0.32], [0.0, 1.841, 0.32], [-1.594, -0.92, 0.32], [-3.188, 1.841, 0.32], [0.0, 1.841, 2.277], [-1.594, -0.92, 2.277], [-3.188, 1.841, 2.277], [-3.188, 0.0, 2.917], [0.0, 0.0, 2.917], [-1.594, 2.761, 2.917], [-3.19, -0.001, 4.878], [-0.002, -0.001, 4.862], [-1.596, 2.76, 4.882], [0.001, 1.83, 5.505], [-1.587, -0.914, 5.505], [-3.2, 1.844, 5.505], [-1.578, -0.907, 7.464], [-3.213, 1.848, 7.464], [-4.781, -0.945, 7.464], [-0.003, -0.001, 8.169], [-1.597, 2.76, 8.04], [-3.191, -0.0, 8.063], [-1.598, 2.759, 9.953], [-3.192, -0.002, 9.993], [-0.004, 5.52, 10.257], [-1.677, 4.534, 10.714], [-3.094, 1.803, 10.714], [-0.02, 1.942, 10.714], [-0.007, 5.517, 13.199], [-2.43, 1.354, 13.108], [-2.4, -1.347, 13.107], [-4.755, -0.022, 13.109], [-1.598, 0.002, 15.662], [-4.0, 1.372, 15.661], [-3.987, -1.392, 15.662], [-1.602, 2.755, 15.596], [-0.806, 1.376, 18.122], [-3.193, 2.755, 18.123], [-3.197, -0.007, 18.144], [-0.807, 4.132, 18.124], [-2.394, 4.125, 20.626], [-4.8, -0.007, 20.626], [-4.792, 2.753, 20.585], [-2.395, 1.382, 20.628]]}, "structure_relaxed_in_r2scan": {"lattice_angstrom": [[0.0, 5.523, 0.0], [-4.783, -2.761, 0.0], [1.586, -0.936, 38.015]], "species": ["Y", "Pt", "Pt", "Pt", "Y", "Y", "N", "N", "N", "Ga", "Ga", "Ga", "N", "N", "N", "Ga", "Ga", "Ga", "N", "N", "N", "Ga", "Ga", "Ga", "N", "N", "N", "Ga", "Ga", "Ga", "N", "N", "N", "Ga", "Ga", "Ga", "N", "N", "N", "Ga", "Ga", "Ga", "N", "N", "N", "Ga", "Ga", "Ga", "N", "N", "N", "Ga", "Ga", "Ga", "N", "N", "N", "Ga", "Ga", "Ga", "Y", "Pt", "Pt", "Pt", "Pt", "Pt", "Pt", "Y", "Pt", "Pt", "Y", "Pt", "Pt", "Pt", "Y", "Pt"], "cartesian_positions_angstrom": [[-3.185, 3.685, -14.937], [-0.779, 2.325, -14.832], [-0.783, 5.038, -14.834], [-3.216, 0.926, -14.834], [-1.594, 0.922, -12.558], [-4.784, 0.921, -12.513], [-1.547, 2.736, -10.775], [-0.045, 5.495, -10.775], [-3.19, 0.052, -10.776], [-1.64, -0.943, -10.045], [-4.739, -0.949, -10.045], [-3.185, 1.892, -10.045], [-1.602, -0.925, -8.105], [-4.774, -0.925, -8.105], [-3.188, 1.85, -8.105], [-3.188, 0.004, -7.456], [-0.004, -0.003, -7.456], [-1.59, 2.759, -7.456], [-3.188, 0.002, -5.514], [-0.001, -0.001, -5.514], [-1.592, 2.76, -5.514], [0.001, 1.84, -4.86], [-1.594, -0.921, -4.86], [-3.188, 1.841, -4.86], [0.0, 1.841, -2.917], [-1.594, -0.92, -2.917], [-3.188, 1.841, -2.917], [-3.188, 0.0, -2.277], [0.0, 0.0, -2.277], [-1.594, 2.761, -2.277], [-3.188, 0.0, -0.32], [0.0, 0.0, -0.32], [-1.594, 2.761, -0.32], [0.0, 1.841, 0.32], [-1.594, -0.92, 0.32], [-3.188, 1.841, 0.32], [0.0, 1.841, 2.277], [-1.594, -0.92, 2.277], [-3.188, 1.841, 2.277], [-3.188, 0.0, 2.917], [0.0, 0.0, 2.917], [-1.594, 2.761, 2.917], [-3.189, 0.0, 4.865], [-0.001, 0.0, 4.848], [-1.595, 2.761, 4.867], [0.0, 1.829, 5.512], [-1.585, -0.914, 5.512], [-3.2, 1.846, 5.512], [-1.575, -0.907, 7.454], [-3.211, 1.852, 7.454], [-4.783, -0.944, 7.454], [-0.001, -0.0, 8.185], [-1.596, 2.762, 8.061], [-3.19, 0.0, 8.069], [-1.596, 2.763, 9.966], [-3.191, -0.0, 9.98], [-0.001, 5.522, 10.227], [-1.681, 4.545, 10.735], [-3.095, 1.796, 10.742], [-0.012, 1.943, 10.735], [-0.002, 5.521, 13.238], [-2.426, 1.363, 13.127], [-2.386, -1.348, 13.127], [-4.748, -0.023, 13.124], [-1.6, 0.014, 15.685], [-3.995, 1.374, 15.692], [-3.978, -1.391, 15.685], [-1.594, 2.762, 15.613], [-0.806, 1.372, 18.151], [-3.192, 2.749, 18.153], [-3.195, -0.013, 18.157], [-0.804, 4.13, 18.154], [-2.398, 4.129, 20.636], [-4.786, -0.016, 20.636], [-4.79, 2.747, 20.617], [-2.397, 1.371, 20.636]]}}, {"contact_face": "(110)", "contact_strains_percent": [3.8, -4.7], "area_angstrom2": 70.4, "formula": "Ga73N72Pt39Y16", "electron_barrier_eV": 0.91, "hole_barrier_eV": 2.24, "interface_energy_J_per_m2": 1.57, "rough_electron_barrier_at_the_opposite_face_eV": 1.51, "depth_of_the_deepest_atom_whose_bonding_differs_from_the_bulks_angstrom": 5.1, "k_mesh": [6, 2, 1], "largest_force_eV_per_angstrom": 0.05, "relaxation_settled": true, "thickest_mixed_layer_angstrom": 0.4, "contact_atoms": 55, "contact_atoms_over_3.6_angstrom_from_the_semiconductors": 40, "structure_from_the_learned_potential": {"lattice_angstrom": [[0.0, 5.523, 0.0], [-12.754, 0.0, 0.0], [5.966, -0.481, 38.522]], "species": ["Y", "Pt", "Pt", "Y", "Y", "Pt", "Pt", "Pt", "Pt", "Pt", "Pt", "Pt", "Pt", "Y", "Y", "Y", "Pt", "Pt", "Y", "N", "N", "N", "N", "N", "N", "N", "N", "Ga", "Ga", "Ga", "Ga", "Ga", "Ga", "Ga", "Ga", "N", "N", "N", "N", "N", "N", "N", "N", "Ga", "Ga", "Ga", "Ga", "Ga", "Ga", "Ga", "Ga", "N", "N", "N", "N", "N", "N", "N", "N", "Ga", "Ga", "Ga", "Ga", "Ga", "Ga", "Ga", "Ga", "N", "N", "N", "N", "N", "N", "N", "N", "Ga", "Ga", "Ga", "Ga", "Ga", "Ga", "Ga", "Ga", "N", "N", "N", "N", "N", "N", "N", "N", "Ga", "Ga", "Ga", "Ga", "Ga", "Ga", "Ga", "Ga", "N", "N", "N", "N", "N", "N", "N", "N", "Ga", "Ga", "Ga", "Ga", "Ga", "Ga", "Ga", "Ga", "N", "N", "N", "N", "N", "N", "N", "N", "Ga", "Ga", "Ga", "Ga", "Ga", "Ga", "Ga", "Ga", "N", "Ga", "N", "Ga", "N", "N", "Ga", "Ga", "N", "N", "Ga", "N", "N", "Ga", "Ga", "Ga", "Ga", "N", "N", "N", "Ga", "Ga", "N", "Ga", "Ga", "N", "N", "N", "N", "Ga", "Ga", "Ga", "Y", "Pt", "Ga", "Y", "Y", "Pt", "Pt", "Pt", "Pt", "Pt", "Pt", "Pt", "Pt", "Pt", "Y", "Pt", "Pt", "Y", "Y", "Pt", "Pt", "Pt", "Pt", "Pt", "Pt", "Pt", "Pt", "Pt", "Y", "Y", "Y", "Pt", "Pt", "Pt", "Pt", "Pt", "Pt"], "cartesian_positions_angstrom": [[-0.934, 0.392, -16.282], [-0.984, 3.159, -16.179], [-5.261, 3.139, -16.121], [-9.539, 0.406, -16.038], [-5.286, 0.392, -16.009], [-9.526, 3.165, -15.932], [-3.087, 4.473, -14.87], [-3.1, 1.787, -14.782], [-7.385, 4.482, -14.707], [-7.42, 1.771, -14.575], [-11.679, 1.913, -14.691], [-11.59, 4.549, -14.533], [-1.058, 0.44, -13.557], [-5.118, 3.036, -13.029], [-1.145, 3.197, -12.963], [-9.11, 3.508, -12.717], [-6.342, 0.219, -12.682], [-3.575, 0.222, -12.64], [-11.274, 0.729, -12.198], [-8.015, 2.783, -10.779], [-11.112, 2.644, -10.802], [-9.596, 5.4, -10.831], [-4.802, 2.831, -10.737], [-1.557, 2.82, -10.718], [-6.377, 0.038, -10.626], [-3.198, 0.055, -10.618], [-12.688, 5.501, -10.617], [-6.385, 1.912, -10.11], [-3.198, 1.936, -10.116], [-7.963, 4.603, -10.058], [-1.581, 4.648, -10.058], [-4.781, 4.626, -10.036], [-9.496, 1.764, -10.036], [-0.048, 1.849, -9.992], [-11.148, 4.439, -9.984], [-6.38, 1.86, -8.125], [-3.188, 1.87, -8.124], [-7.971, 4.6, -8.108], [-1.598, 4.619, -8.095], [-4.784, 4.621, -8.078], [-9.553, 1.805, -8.104], [0.002, 1.846, -8.066], [-11.144, 4.558, -8.066], [-6.375, 0.022, -7.474], [-4.783, 2.775, -7.476], [-3.19, 0.032, -7.473], [-7.958, 2.759, -7.466], [-0.001, 5.51, -7.459], [-1.611, 2.78, -7.458], [-9.554, 5.496, -7.442], [-11.146, 2.725, -7.429], [-9.564, -0.006, -5.502], [-11.153, 2.75, -5.494], [-6.381, 0.006, -5.515], [-7.972, 2.761, -5.514], [-3.187, 0.009, -5.512], [-4.784, 2.765, -5.514], [0.005, -0.004, -5.509], [-1.594, 2.765, -5.506], [-11.159, 4.598, -4.865], [-0.004, 1.837, -4.867], [-7.964, 4.601, -4.868], [-9.557, 1.836, -4.862], [-4.781, 4.608, -4.878], [-6.373, 1.844, -4.872], [-1.597, 4.606, -4.871], [-3.191, 1.846, -4.87], [-11.16, 4.602, -2.917], [0.0, 1.841, -2.917], [-7.971, 4.602, -2.917], [-9.565, 1.841, -2.917], [-4.783, 4.602, -2.917], [-6.377, 1.841, -2.917], [-1.594, 4.602, -2.917], [-3.188, 1.841, -2.917], [-9.565, 0.0, -2.277], [-11.16, 2.761, -2.277], [-6.377, 0.0, -2.277], [-7.971, 2.761, -2.277], [-3.188, 0.0, -2.277], [-4.783, 2.761, -2.277], [0.0, 0.0, -2.277], [-1.594, 2.761, -2.277], [-9.565, 0.0, -0.32], [-11.16, 2.761, -0.32], [-6.377, 0.0, -0.32], [-7.971, 2.761, -0.32], [-3.188, 0.0, -0.32], [-4.783, 2.761, -0.32], [0.0, 0.0, -0.32], [-1.594, 2.761, -0.32], [-11.16, 4.602, 0.32], [0.0, 1.841, 0.32], [-7.971, 4.602, 0.32], [-9.565, 1.841, 0.32], [-4.783, 4.602, 0.32], [-6.377, 1.841, 0.32], [-1.594, 4.602, 0.32], [-3.188, 1.841, 0.32], [-11.16, 4.602, 2.277], [0.0, 1.841, 2.277], [-7.971, 4.602, 2.277], [-9.565, 1.841, 2.277], [-4.783, 4.602, 2.277], [-6.377, 1.841, 2.277], [-1.594, 4.602, 2.277], [-3.188, 1.841, 2.277], [-9.565, 0.0, 2.917], [-11.16, 2.761, 2.917], [-6.377, 0.0, 2.917], [-7.971, 2.761, 2.917], [-3.188, 0.0, 2.917], [-4.783, 2.761, 2.917], [0.0, 0.0, 2.917], [-1.594, 2.761, 2.917], [-9.56, -0.002, 4.903], [-11.167, 2.744, 4.895], [-6.384, 0.038, 4.878], [-8.018, 2.801, 4.866], [-3.19, -0.015, 4.888], [-4.769, 2.776, 4.871], [0.01, -0.022, 4.898], [-1.581, 2.733, 4.872], [-11.143, 4.578, 5.527], [0.002, 1.82, 5.53], [-7.951, 4.644, 5.536], [-9.585, 1.828, 5.516], [-4.811, 4.628, 5.496], [-6.401, 1.892, 5.535], [-1.59, 4.564, 5.495], [-3.17, 1.829, 5.476], [-1.599, 4.504, 7.443], [-1.601, 2.689, 8.18], [-4.836, 4.542, 7.483], [-4.874, 2.648, 7.794], [-11.106, 4.529, 7.502], [-7.882, 4.551, 7.558], [-11.129, 2.696, 8.16], [-7.732, 2.606, 7.696], [-3.21, 1.78, 7.467], [0.016, 1.79, 7.508], [-0.001, 5.433, 8.043], [-9.486, 1.768, 7.554], [-6.305, 1.808, 8.724], [-3.196, 5.425, 8.044], [-9.509, 5.408, 8.19], [-6.323, 5.353, 8.463], [-3.089, 1.508, 10.877], [-0.052, 5.354, 9.943], [-3.215, 5.354, 9.925], [-9.538, 5.412, 10.181], [-0.015, 1.573, 10.788], [-6.268, 1.776, 10.661], [-6.274, 5.282, 10.459], [-9.522, 1.753, 10.645], [-11.267, 4.572, 10.813], [-7.971, 2.639, 11.201], [-11.155, 2.664, 10.219], [-4.652, 2.616, 11.296], [-1.591, 2.61, 10.19], [-7.945, 4.639, 11.213], [-1.639, 4.505, 10.786], [-4.565, 4.586, 11.162], [-3.822, 2.683, 13.511], [-12.727, 5.548, 12.967], [-10.242, 5.466, 13.322], [-7.862, 2.577, 13.547], [-11.951, 2.732, 13.702], [-2.768, 5.43, 12.946], [-7.725, 5.338, 13.622], [-5.773, 1.259, 15.083], [-5.761, 4.027, 15.083], [-1.425, 4.04, 14.923], [-1.458, 1.339, 14.933], [-9.891, 3.999, 15.27], [-9.897, 1.361, 15.286], [-3.548, 2.67, 16.462], [-12.122, 5.442, 16.453], [-7.747, 2.662, 16.605], [-12.098, 2.684, 16.546], [-3.549, 5.428, 16.384], [-7.773, 5.422, 16.636], [-1.443, 4.059, 17.95], [-5.6, 4.045, 18.005], [-9.958, 4.053, 18.063], [-1.446, 1.291, 17.942], [-5.603, 1.281, 18.007], [-9.957, 1.276, 18.065], [-3.504, 5.433, 19.446], [-7.774, 5.429, 19.441], [-12.095, 5.432, 19.463], [-3.495, 2.67, 19.493], [-7.774, 2.666, 19.477], [-12.114, 2.667, 19.486], [-1.43, 1.281, 20.971], [-5.61, 1.29, 20.887], [-9.958, 1.28, 20.89], [-1.432, 4.063, 20.959], [-5.608, 4.044, 20.906], [-9.951, 4.052, 20.875]]}, "structure_relaxed_in_r2scan": {"lattice_angstrom": [[0.0, 5.523, 0.0], [-12.754, 0.0, 0.0], [5.893, -0.506, 38.445]], "species": ["Y", "Pt", "Pt", "Y", "Y", "Pt", "Pt", "Pt", "Pt", "Pt", "Pt", "Pt", "Pt", "Y", "Y", "Y", "Pt", "Pt", "Y", "N", "N", "N", "N", "N", "N", "N", "N", "Ga", "Ga", "Ga", "Ga", "Ga", "Ga", "Ga", "Ga", "N", "N", "N", "N", "N", "N", "N", "N", "Ga", "Ga", "Ga", "Ga", "Ga", "Ga", "Ga", "Ga", "N", "N", "N", "N", "N", "N", "N", "N", "Ga", "Ga", "Ga", "Ga", "Ga", "Ga", "Ga", "Ga", "N", "N", "N", "N", "N", "N", "N", "N", "Ga", "Ga", "Ga", "Ga", "Ga", "Ga", "Ga", "Ga", "N", "N", "N", "N", "N", "N", "N", "N", "Ga", "Ga", "Ga", "Ga", "Ga", "Ga", "Ga", "Ga", "N", "N", "N", "N", "N", "N", "N", "N", "Ga", "Ga", "Ga", "Ga", "Ga", "Ga", "Ga", "Ga", "N", "N", "N", "N", "N", "N", "N", "N", "Ga", "Ga", "Ga", "Ga", "Ga", "Ga", "Ga", "Ga", "N", "Ga", "N", "Ga", "N", "N", "Ga", "Ga", "N", "N", "Ga", "N", "N", "Ga", "Ga", "Ga", "Ga", "N", "N", "N", "Ga", "Ga", "N", "Ga", "Ga", "N", "N", "N", "N", "Ga", "Ga", "Ga", "Y", "Pt", "Ga", "Y", "Y", "Pt", "Pt", "Pt", "Pt", "Pt", "Pt", "Pt", "Pt", "Pt", "Y", "Pt", "Pt", "Y", "Y", "Pt", "Pt", "Pt", "Pt", "Pt", "Pt", "Pt", "Pt", "Pt", "Y", "Y", "Y", "Pt", "Pt", "Pt", "Pt", "Pt", "Pt"], "cartesian_positions_angstrom": [[-0.888, 0.406, -16.236], [-0.977, 3.169, -16.135], [-5.232, 3.142, -16.084], [-9.522, 0.43, -15.997], [-5.244, 0.392, -16.011], [-9.491, 3.19, -15.936], [-3.036, 4.479, -14.787], [-3.07, 1.819, -14.735], [-7.372, 4.508, -14.657], [-7.368, 1.778, -14.574], [-11.631, 1.948, -14.642], [-11.564, 4.57, -14.505], [-1.047, 0.469, -13.506], [-5.135, 3.066, -13.029], [-1.033, 3.228, -12.95], [-9.129, 3.463, -12.798], [-6.344, 0.272, -12.66], [-3.572, 0.285, -12.636], [-11.243, 0.717, -12.213], [-8.021, 2.786, -10.789], [-11.122, 2.648, -10.779], [-9.604, 5.415, -10.789], [-4.804, 2.839, -10.734], [-1.56, 2.817, -10.727], [-6.379, 0.032, -10.618], [-3.211, 0.05, -10.616], [-12.695, 5.494, -10.631], [-6.394, 1.913, -10.116], [-3.196, 1.935, -10.122], [-7.977, 4.601, -10.071], [-1.587, 4.648, -10.066], [-4.787, 4.634, -10.027], [-9.504, 1.775, -10.034], [-0.046, 1.843, -10.003], [-11.152, 4.444, -9.986], [-6.384, 1.859, -8.125], [-3.189, 1.868, -8.123], [-7.974, 4.598, -8.107], [-1.6, 4.617, -8.095], [-4.785, 4.618, -8.068], [-9.556, 1.81, -8.093], [-0.002, 1.841, -8.068], [-11.15, 4.561, -8.06], [-6.38, 0.019, -7.479], [-4.786, 2.771, -7.478], [-3.191, 0.028, -7.476], [-7.961, 2.76, -7.466], [-0.004, 5.509, -7.462], [-1.611, 2.777, -7.464], [-9.556, 5.497, -7.447], [-11.151, 2.725, -7.432], [-9.565, -0.006, -5.499], [-11.155, 2.75, -5.49], [-6.382, 0.006, -5.514], [-7.972, 2.761, -5.509], [-3.187, 0.009, -5.51], [-4.785, 2.763, -5.511], [0.003, -0.005, -5.506], [-1.595, 2.764, -5.505], [-11.16, 4.598, -4.87], [-0.006, 1.837, -4.872], [-7.965, 4.601, -4.872], [-9.558, 1.836, -4.866], [-4.783, 4.607, -4.883], [-6.374, 1.843, -4.874], [-1.599, 4.606, -4.875], [-3.192, 1.846, -4.874], [-11.16, 4.602, -2.917], [0.0, 1.841, -2.917], [-7.971, 4.602, -2.917], [-9.565, 1.841, -2.917], [-4.783, 4.602, -2.917], [-6.377, 1.841, -2.917], [-1.594, 4.602, -2.917], [-3.188, 1.841, -2.917], [-9.565, 0.0, -2.277], [-11.16, 2.761, -2.277], [-6.377, 0.0, -2.277], [-7.971, 2.761, -2.277], [-3.188, 0.0, -2.277], [-4.783, 2.761, -2.277], [0.0, 0.0, -2.277], [-1.594, 2.761, -2.277], [-9.565, 0.0, -0.32], [-11.16, 2.761, -0.32], [-6.377, 0.0, -0.32], [-7.971, 2.761, -0.32], [-3.188, 0.0, -0.32], [-4.783, 2.761, -0.32], [0.0, 0.0, -0.32], [-1.594, 2.761, -0.32], [-11.16, 4.602, 0.32], [0.0, 1.841, 0.32], [-7.971, 4.602, 0.32], [-9.565, 1.841, 0.32], [-4.783, 4.602, 0.32], [-6.377, 1.841, 0.32], [-1.594, 4.602, 0.32], [-3.188, 1.841, 0.32], [-11.16, 4.602, 2.277], [0.0, 1.841, 2.277], [-7.971, 4.602, 2.277], [-9.565, 1.841, 2.277], [-4.783, 4.602, 2.277], [-6.377, 1.841, 2.277], [-1.594, 4.602, 2.277], [-3.188, 1.841, 2.277], [-9.565, 0.0, 2.917], [-11.16, 2.761, 2.917], [-6.377, 0.0, 2.917], [-7.971, 2.761, 2.917], [-3.188, 0.0, 2.917], [-4.783, 2.761, 2.917], [0.0, 0.0, 2.917], [-1.594, 2.761, 2.917], [-9.556, -0.002, 4.899], [-11.162, 2.741, 4.892], [-6.382, 0.044, 4.871], [-8.019, 2.806, 4.846], [-3.186, -0.014, 4.882], [-4.758, 2.784, 4.849], [0.014, -0.023, 4.892], [-1.576, 2.731, 4.866], [-11.137, 4.576, 5.53], [0.005, 1.819, 5.535], [-7.941, 4.639, 5.542], [-9.569, 1.83, 5.52], [-4.814, 4.629, 5.498], [-6.396, 1.903, 5.558], [-1.589, 4.563, 5.497], [-3.174, 1.832, 5.478], [-1.596, 4.498, 7.44], [-1.615, 2.68, 8.186], [-4.841, 4.538, 7.477], [-4.927, 2.623, 7.755], [-11.106, 4.523, 7.501], [-7.876, 4.546, 7.56], [-11.124, 2.69, 8.171], [-7.702, 2.591, 7.706], [-3.22, 1.776, 7.459], [0.014, 1.787, 7.51], [-0.001, 5.427, 8.059], [-9.482, 1.76, 7.549], [-6.311, 1.812, 8.79], [-3.203, 5.416, 8.048], [-9.502, 5.397, 8.193], [-6.318, 5.354, 8.493], [-3.092, 1.491, 10.893], [-0.037, 5.344, 9.96], [-3.207, 5.348, 9.925], [-9.521, 5.39, 10.186], [-0.004, 1.572, 10.812], [-6.264, 1.735, 10.701], [-6.264, 5.243, 10.484], [-9.512, 1.73, 10.646], [-11.25, 4.546, 10.838], [-7.974, 2.611, 11.225], [-11.139, 2.647, 10.203], [-4.648, 2.59, 11.33], [-1.59, 2.6, 10.2], [-7.938, 4.608, 11.222], [-1.643, 4.496, 10.778], [-4.553, 4.565, 11.194], [-3.831, 2.637, 13.541], [-12.775, 5.551, 12.968], [-10.319, 5.409, 13.317], [-7.844, 2.563, 13.567], [-12.037, 2.72, 13.726], [-2.774, 5.372, 12.963], [-7.812, 5.321, 13.637], [-5.802, 1.203, 15.047], [-5.785, 4.026, 15.05], [-1.459, 4.017, 14.946], [-1.492, 1.295, 14.944], [-9.918, 3.968, 15.249], [-9.913, 1.332, 15.235], [-3.588, 2.647, 16.458], [-12.139, 5.431, 16.464], [-7.778, 2.638, 16.58], [-12.118, 2.668, 16.535], [-3.581, 5.405, 16.416], [-7.809, 5.4, 16.641], [-1.465, 4.043, 17.919], [-5.632, 4.026, 17.996], [-10.012, 4.03, 18.041], [-1.472, 1.276, 17.907], [-5.634, 1.276, 17.99], [-10.003, 1.271, 18.027], [-3.532, 5.422, 19.431], [-7.825, 5.414, 19.42], [-12.133, 5.412, 19.438], [-3.519, 2.662, 19.452], [-7.815, 2.653, 19.444], [-12.164, 2.65, 19.455], [-1.484, 1.282, 20.942], [-5.647, 1.282, 20.845], [-10.011, 1.271, 20.849], [-1.472, 4.048, 20.935], [-5.646, 4.018, 20.873], [-10.0, 4.033, 20.857]]}}], "notes_on_the_results": {"notes": ["the search could add or remove atoms at the chemical potentials given, as if from a reservoir, and the interface energy includes what that gained; had the two crystals been their only source, with pure elements left over, the same cells would give 2.18 J/m², or less if those elements reacted in turn"]}, "run_times": ["structure search with the learned potential PET-MAD, 2 runs (76 to 200 atoms): 467 to 942 s each on 16 vCPUs (AMD EPYC).", "r²SCAN relaxation in our DFT code, 2 runs (76 to 200 atoms): 185 to 806 s each on 16 vCPUs (AMD EPYC).", "r²SCAN single point in our DFT code (76 atoms): 175 s on 16 vCPUs (AMD EPYC).", "r²SCAN single point in our DFT code (200 atoms): 365 s on 16 vCPUs (AMD EPYC)."]}